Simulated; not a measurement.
{"formula": "K6PbF8", "space_group": "R-3", "property": "spin–orbit splittings at the band edges", "method": {"name": "r²SCAN with spin–orbit coupling", "program": "dft", "known_error": "In our tests on 11 semiconductors with no atom heavier than tellurium, r²SCAN's split-off energies were typically 5% under the measured ones (in Carrier and Wei, arXiv:cond-mat/0403409), while its gaps are usually too narrow, and its spin splittings have had only one test against measurement (Sakano et al., arXiv:1205.3005)."}, "notes": ["The bands, and so the gap, were made self-consistent with spin–orbit coupling, with no atom moved.", "The crystal has an inversion, which with time reversal keeps every level twofold, so no band's spins are split.", "Coordinates of k are in the reciprocal axes of the conventional cell.", "The remaining notes are on the crystal's structure and ground state.", "Without spin–orbit coupling, the gap in r²SCAN of a halide of Tl or Pb is typically about 10% too narrow.", "With spin–orbit coupling a gap in r²SCAN is usually too narrow, so it needn't be nearer the real one than the gap without."], "structure": {"cell": {"a": 7.777, "c": 16.069}, "sites": [["K", "18f", 0.0179, 0.4126, 0.9166], ["Pb", "3a", 0, 0, 0], ["F", "6c", 0, 0, 0.3364], ["F", "18f", 0.0119, 0.2613, 0.088]], "relaxed_in": "r²SCAN", "starting_structure": "a calculated one from the Alexandria database"}, "values": {"r²SCAN_gap_without_the_coupling_eV": 5.55, "r²SCAN_gap_with_the_coupling_eV": 4.91, "valence_top_at": "zone-boundary point k = (0, 0.5, 1)", "conduction_bottom_at": "zone-boundary point k = (0, 0, 1.5)", "valence_spin_splitting_meV": 0, "valence_spin_splitting_coefficient_α_eV_Å": 0, "conduction_spin_splitting_meV": 0, "conduction_spin_splitting_coefficient_α_eV_Å": 0}, "ground_state": {"method": "r²SCAN", "program": "dft", "energy_above_hull_meV_per_atom": 53, "magnetic_order": "none"}, "notes_on_the_results": {"notes": ["Without the coupling, neither edge is a threefold level that lies clear of the other bands, so no split-off energy is given."]}, "run_times": {"this_property": ["r²SCAN+SOC single point with band energies (15 atoms, 50 k-points, with a search for the band edges over many further k-points): 12 s on 16 vCPUs (Intel Xeon)."]}}